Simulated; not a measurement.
{"formula": "C30H22N2", "space_group": "P-1", "property": "relaxed structure and formation energy", "method": {"name": "r²SCAN+rVV10", "program": "dft", "known_error": "On molecular and organic crystals with hydrogen in our tests, none with a Hubbard U, it put 14 formation energies 0.1 eV per atom below their measured enthalpies, and made volumes 5% too small, on average. Its competing phases and elements may have used any of our builds. Put on one zero, their energies agreed within 0.13 meV per atom in nine of ten, but about one magnetic run in fifty ended in another state."}, "notes": ["The hull is built from a list of measured and predicted phases of these elements, in the same method. Most of those were relaxed by a learned potential and then loosely by DFT, which in a few left the potential's cell as it was.", "The formation energy leaves out zero-point energy, which matters with so much hydrogen.", "The cohesive energy is relative to free atoms, and not to free molecules.", "An organic compound can lie far above the hull and still keep, since its bonds change only over high barriers.", "The groups are judged by their atoms' distances, and leave out bonds to metals.", "A label such as C1 counts that element's sites, in the structure's order.", "The formation energy is relative to graphite, H₂ molecules and N₂ molecules.", "Our list of phases has no other structure of this formula, so none was compared.", "In a crystal of molecules, the gap in r²SCAN+rVV10 was typically 35 to 45% narrower than by G₀W₀ in our tests."], "values": {"formation_energy_eV_per_atom": 0.037, "energy_above_hull_meV_per_atom": 187, "cohesive_energy_eV_per_atom": 5.38, "band_gap_eV": 2.27, "gap_is_direct": false, "least_direct_gap_eV": 2.33, "density_g_per_cm3": 1.38, "volume_Å3_per_atom": 9.15, "magnetic_order": "none", "covalent_groups_of_non_metals_per_formula_unit": {"C30H22N2": 1}, "dimensions_of_bonding": 0, "is_polar": false, "nearest_neighbours_Å": {"C–H": 1.08, "C–N": 1.38, "C–C": 1.39}, "neighbours": {"C1, C4, C5, C6, C7, C8, C9, C10, C12, C13 and C14": "1 H at 1.08 to 1.09 Å and 2 C at 1.39 to 1.41 Å (C–C–C 106 to 121°)", "C2, C3 and C11": "1 N at 1.38 to 1.41 Å and 2 C at 1.39 to 1.45 Å", "C15": "3 C (2 at 1.40 and 1 at 1.45 Å)", "H1, H2, H3, H4, H5, H6, H7, H8, H9, H10 and H11": "1 C at 1.08 to 1.09 Å", "N": "3 C (1 at 1.38, 1 at 1.40 and 1 at 1.41 Å)"}, "lowest_mixture_of_other_formulas": [{"formula": "C", "share_of_atoms": 0.481}, {"formula": "CH4", "space_group": "I-43m", "share_of_atoms": 0.37, "formation_energy_eV_per_atom": -0.258, "structure_is_from": "the Materials Project"}, {"formula": "NH3", "space_group": "P2_13", "share_of_atoms": 0.148, "formation_energy_eV_per_atom": -0.365, "structure_is_from": "the Materials Project"}], "energy_above_that_mixture_meV_per_atom": 187}, "structure": {"cell": {"a": 5.947, "b": 7.132, "c": 11.895, "alpha": 96.2, "beta": 95.4, "gamma": 97.66}, "sites": [["C", "2i", 0.0318, 0.25, 0.4712], ["C", "2i", 0.0506, 0.0459, 0.0527], ["C", "2i", 0.0511, 0.9252, 0.7517], ["C", "2i", 0.1556, 0.0673, 0.3121], ["C", "2i", 0.1963, 0.1553, 0.4236], ["C", "2i", 0.1668, 0.6054, 0.1392], ["C", "2i", 0.1749, 0.7445, 0.5928], ["C", "2i", 0.2196, 0.5605, 0.2487], ["C", "2i", 0.2173, 0.8314, 0.7044], ["C", "2i", 0.2533, 0.162, 0.0381], ["C", "2i", 0.274, 0.1373, 0.9219], ["C", "2i", 0.3325, 0.703, 0.084], ["C", "2i", 0.392, 0.29, 0.7531], ["C", "2i", 0.4416, 0.6114, 0.3015], ["C", "2i", 0.4445, 0.2398, 0.8625], ["H", "2i", -0.0053, 0.5659, 0.0968], ["H", "2i", 0.0618, 0.3184, 0.5581], ["H", "2i", 0.0904, 0.4834, 0.2915], ["H", "2i", 0.28, -0.0108, 0.2745], ["H", "2i", 0.2191, 0.2532, 0.712], ["H", "2i", 0.3548, 0.1454, 0.4743], ["H", "2i", 0.3026, 0.6698, 0.5559], ["H", "2i", 0.289, 0.7405, -0.0005], ["H", "2i", 0.3659, 0.262, 0.0998], ["H", "2i", 0.376, 0.8249, 0.7557], ["H", "2i", 0.4861, 0.5723, 0.3855], ["N", "2i", 0.0869, 0.0094, 0.8664]], "relaxed_in": "r²SCAN+rVV10", "before_relaxation": {"source": "a measured one from the Crystallography Open Database", "space_group": "P-1", "cell": {"a": 6.184, "b": 7.451, "c": 11.96, "alpha": 95.69, "beta": 95.67, "gamma": 100.85}, "sites": [["C", "2i", 0.0067, 0.2484, 0.4652], ["C", "2i", 0.0463, 0.0484, 0.0522], ["C", "2i", 0.0609, 0.9213, 0.7547], ["C", "2i", 0.1325, 0.0811, 0.3136], ["C", "2i", 0.165, 0.1671, 0.4235], ["C", "2i", 0.1709, 0.6226, 0.1376], ["C", "2i", 0.1905, 0.7532, 0.6023], ["C", "2i", 0.2184, 0.5713, 0.2427], ["C", "2i", 0.2227, 0.8364, 0.7124], ["C", "2i", 0.2454, 0.166, 0.0366], ["C", "2i", 0.2715, 0.1388, 0.9254], ["C", "2i", 0.3354, 0.7181, 0.0838], ["C", "2i", 0.3979, 0.2931, 0.7596], ["C", "2i", 0.435, 0.6116, 0.2943], ["C", "2i", 0.4459, 0.2381, 0.8646], ["H", "2i", 0.026, 0.5927, 0.102], ["H", "2i", 0.0298, 0.3057, 0.5392], ["H", "2i", 0.1056, 0.5099, 0.2791], ["H", "2i", 0.2415, 0.0248, 0.2858], ["H", "2i", 0.2525, 0.2661, 0.7247], ["H", "2i", 0.2964, 0.169, 0.4692], ["H", "2i", 0.2998, 0.6986, 0.5733], ["H", "2i", 0.3003, 0.7533, 0.0129], ["H", "2i", 0.3409, 0.2471, 0.0922], ["H", "2i", 0.3527, 0.8358, 0.7585], ["H", "2i", 0.4689, 0.5749, 0.3649], ["N", "2i", 0.0904, 0.0067, 0.8684]]}}, "measured": ["Measured at 295 K: a = 6.184 Å, b = 7.451 Å, c = 11.960 Å, α = 95.69°, β = 95.67° and γ = 100.85° (Wu et al., Analytical chemistry, 2016; COD 1540732). The relaxed volume is 7.6% smaller. In the measured cell, the relaxed fractional coordinates put every atom but H within 0.23 Å of its measured place, and every H within 0.44 Å. A measured place of H is often rough, above all where it was found with X-rays, which hardly see H and put it too near the atom that it is bonded to."], "notes_on_the_results": {"notes": ["DFT reaches this structure both by itself and after a learned potential has taken the relaxation's first steps. No distortion of lower symmetry was looked for, except any that an order of spins or orbitals brings, so the crystal may be unstable against one.", "Its volume ends 8% smaller than in the measured structure from which it began. The calculation leaves out thermal and zero-point expansion.", "The strongest bonds, judged by their lengths, form separate C₃₀H₂₂N₂ groups, and the shortest contact between those is H–H at 2.10 Å. Between atoms other than H it is C–C at 3.18 Å.", "No moments survive from a start with parallel spins.", "The band gap is indirect, from the zone-boundary point k = (0, 0.5, 0) to the zone-boundary point k = (0.5, 0, −0.5). The least direct gap lies at the zone-boundary point k = (0, 0.5, 0). Here k is in the reciprocal axes of the conventional cell."]}, "run_times": {"relaxation_and_ground_state": ["The learned potential PET-MAD, first guess at the structure, which DFT may not use (54 atoms): 32 s on 4 vCPUs (AMD EPYC).", "r²SCAN+rVV10 single point, 2 runs (54 atoms, 18 k-points, spin-polarised): 10 s each on 16 vCPUs (AMD EPYC).", "r²SCAN+rVV10 relaxation, 5 runs (54 atoms): from 10 s (18 k-points, 2 steps) to 26 s (18 k-points, 13 steps) on 16 vCPUs (AMD EPYC), summing to 84 s.", "r²SCAN+rVV10 single point with band energies, 2 runs (54 atoms, 24 k-points): 12 s (bands at 45 k-points) and 17 s (bands at 110 k-points) on 16 vCPUs (AMD EPYC).", "Together these used 38 vCPU-minutes."]}}